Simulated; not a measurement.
{"formula": "YRhGe", "space_group": "Pnma", "property": "surface energy and work function", "of": {"face": "(0 0 1)", "termination": "Y, with Ge at 0.69 Å beneath it as cut"}, "method": {"name": "r²SCAN on a slab", "program": "dft", "known_error": "In our r²SCAN tests, work functions were 0.2 eV too low on average and up to 0.7 (37 faces of 16 crystals), and five elements' mean surface energies within 21% of measurement; compounds' are untested."}, "notes": ["The surface stress is rough: in our test on one face of a metal, it went from 0.8 to 1.9 N/m with the mesh and the thickness.", "The cut breaks 20.2 Y–Rh (3.00 Å), 13.4 Y–Ge (2.99 Å), 6.7 Rh–Ge (2.65 Å) and 6.7 Y–Y (3.56 Å) bonds per nm², for the two new faces together.", "The slab is bare and stoichiometric. A learned potential (PET-OMat) chose its cut and starting positions, from which r²SCAN relaxed it. A reconstruction may have been missed, and no other thickness was tried."], "values": {"surface_energy_J_per_m2": 1.67, "work_function_eV": 2.69, "tensile_surface_stress_averaged_over_directions_N_per_m": 1.6, "outer_atoms_move_out_from_slab_middle_A": {"Y": -0.19}}, "structure": {"cell": {"a": 6.93, "b": 4.294, "c": 7.541}, "sites": [["Y", "4c", 0.0024, 0.25, 0.1957], ["Rh", "4c", 0.1545, 0.25, 0.5679], ["Ge", "4c", 0.2901, 0.25, 0.896]], "relaxed_in": "r²SCAN", "starting_structure": "a calculated one from the Materials Project", "slab": {"atoms": 24, "thickness_A": 15.1, "surface_cell": {"a": 4.29, "b": 6.93, "gamma": 90.0}}}, "ground_state": {"method": "r²SCAN", "program": "dft", "energy_above_hull_meV_per_atom": 0, "magnetic_order": "none"}, "run_times": {"this_property": ["The learned potential PET-OMat, first guess at the structure, which DFT may not use (12 atoms): 11 s on 4 vCPUs (Intel Xeon).", "The learned potential PET-OMat, screening and relaxations of candidate slabs, 3 runs (at most 112 atoms): from 34 s (1 face) to 3.3 min (14 faces) on 16 vCPUs, summing to 5.2 min.", "r²SCAN relaxation in a fixed cell, 4 runs (cell with vacuum): from 28 s (24 atoms, 54 k-points, 6 steps) to 2.1 min (48 atoms, 27 k-points, 5 steps) on 16 vCPUs, summing to 5.3 min.", "r²SCAN single point, 8 runs: from 23 s (12 atoms, 936 k-points) to 81 s (48 atoms, 52 k-points, cell with vacuum) on 16 vCPUs (Intel Xeon), summing to 7.7 min.", "Together these used 4.9 vCPU-hours.", "These runs were for 4 cuts of its faces together."]}}